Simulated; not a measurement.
{"formula": "Cs2MgSn3Se8", "space_group": "P2_12_12_1", "property": "relaxed structure and ground state", "method": {"name": "PBE", "program": "dft", "in_general": "The crystal is relaxed with density functional theory in a plane-wave PAW code, using PBE, a GGA functional, with spin. DFT starts from a learned potential's guess (PET-MAD or PET-OMat) where that lies near the starting structure, and from the starting structure too where the guess goes far. A few collinear magnetic orders are tried wherever a moment survives, and the relaxation keeps the starting symmetry unless such an order lowers it. All this is at 0 K, for perfectly ordered crystals, without zero-point energy, spin–orbit coupling, a Hubbard U or long-range dispersion forces."}, "structure": {"cell": {"a": 8.077, "b": 13.806, "c": 18.815}, "sites": [["Cs", "4a", 0.2508, 0.204, 0.155], ["Cs", "4a", 0.2494, 0.8655, 0.0566], ["Mg", "4a", 0.0178, 0.9997, 0.3507], ["Sn", "4a", 0.0057, 0.479, 0.6504], ["Sn", "4a", 0.2355, 0.4422, 0.982], ["Sn", "4a", 0.2315, 0.4489, 0.3167], ["Se", "4a", 0.0091, 0.1027, 0.9551], ["Se", "4a", 0.01, 0.0975, 0.741], ["Se", "4a", 0.0248, 0.8842, 0.2409], ["Se", "4a", 0.0301, 0.887, 0.4624], ["Se", "4a", 0.2313, 0.619, 0.1524], ["Se", "4a", 0.2423, 0.6238, 0.9449], ["Se", "4a", 0.2465, 0.8711, 0.8519], ["Se", "4a", 0.233, 0.6297, 0.3547]], "relaxed_in": "PBE", "starting_structure": "a measured one from the Crystallography Open Database", "before_relaxation": {"space_group": "P2_12_12_1", "cell": {"a": 7.905, "b": 12.766, "c": 18.474}, "sites": [["Cs", "4a", 0.2457, 0.1827, 0.1551], ["Cs", "4a", 0.2492, 0.8699, 0.0535], ["Mg", "4a", 0.0204, 0.9972, 0.3473], ["Sn", "4a", 0.0065, 0.482, 0.6519], ["Sn", "4a", 0.2327, 0.4298, 0.9848], ["Sn", "4a", 0.2371, 0.4483, 0.3198], ["Se", "4a", 0.0085, 0.1151, 0.9523], ["Se", "4a", 0.0126, 0.1069, 0.7389], ["Se", "4a", 0.027, 0.8819, 0.2333], ["Se", "4a", 0.0344, 0.8746, 0.458], ["Se", "4a", 0.2313, 0.6232, 0.1569], ["Se", "4a", 0.2395, 0.6228, 0.9497], ["Se", "4a", 0.2435, 0.8651, 0.8513], ["Se", "4a", 0.2442, 0.6418, 0.3559]]}}, "values": {"volume_Å3_per_atom": 37.46, "density_g_per_cm3": 4.05, "formation_energy_eV_per_atom": -0.761, "band_gap_eV": 1.34, "least_direct_gap_eV": 1.34, "magnetic_order": "none"}, "measured": ["Measured at an unlisted temperature: a = 7.905 Å, b = 12.766 Å and c = 18.474 Å (Morris et al., Chemistry of Materials, 2013; COD 4001811). The relaxed volume is 12.5% larger. In the measured cell, the relaxed fractional coordinates put every atom within 0.28 Å of its measured place. One Cs atom's nearest Cs in the measured crystal lies at 4.41 Å, and in the relaxed one those two lie 5.03 Å apart. Either the calculation or the measurement may be at fault, since published coordinates are often much less sure than the cell."], "notes_on_the_results": {"notes": ["Relaxed Cs₂MgSn₃Se₈: space group P2_12_12_1, 56 atoms in the primitive cell, 37.46 Å³ per atom, 4.05 g/cm³", "Neighbours: Cs1 has 9 Se at 3.85 to 4.46 Å [1 more Se at 4.86 Å]. Cs2 has 9 Se at 3.85 to 4.26 Å. Mg has 4 Se (1 at 2.60, 2 at 2.61 and 1 at 2.62 Å) [MgSe₄ tetrahedron, angles 98 to 115°]. Sn1, Sn2 and Sn3 have 4 Se at 2.50 to 2.62 Å [SnSe₄ tetrahedron, angles 97 to 118°]. Se1 and Se6 have 2 Sn at 2.58 to 2.62 Å (83 to 99° apart) and 3 Cs at 3.94 to 4.46 Å. Se2 and Se8 have 2 Sn at 2.58 to 2.62 Å (84 to 98° apart) and 2 Cs at 3.97 to 4.30 Å. Se3 and Se7 have 1 Sn at 2.50 to 2.52 Å, 1 Mg at 2.61 Å and 2 Cs at 3.85 to 3.92 Å. Se4 has 1 Sn at 2.51 Å, 1 Mg at 2.62 Å and 3 Cs (1 at 4.05, 1 at 4.22 and 1 at 4.24 Å). Se5 has 1 Sn at 2.52 Å, 1 Mg at 2.60 Å and 1 Cs at 3.85 Å. The shortest Sn–Sn distance is 3.46 Å and Mg–Sn 3.80 Å.", "Formation energy: −0.761 eV per atom, from bcc Cs (space group Im-3m), hcp Mg (space group P6_3/mmc), grey Sn (space group Fd-3m) and trigonal Se (space group P3_121).", "Magnetism: no moments survive from a start with parallel spins.", "Band gap (PBE): 1.34 eV, direct, at Γ."]}, "run_times": {"this_calculation": ["The learned potential PET-MAD, first guess at the structure, which DFT may not use (56 atoms): 27 s on 4 vCPUs (AMD EPYC).", "PBE single point (56 atoms, 6 k-points, spin-polarised): 55 s on 16 vCPUs (Intel Xeon).", "PBE relaxation, 3 runs (56 atoms): from 25 s (6 k-points, 2 steps) to 3.0 min (24 k-points, 5 steps) on 16 vCPUs, summing to 4.9 min.", "PBE single point with band energies, 2 runs (56 atoms, 6 k-points): 1.8 min (bands at 8 k-points) and 7.5 min (bands at 68 k-points) on 16 vCPUs (AMD EPYC).", "Together these used 4.0 vCPU-hours."]}}